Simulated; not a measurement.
{"formula": "FePt", "space_group": "P4/mmm", "property": "relaxed structure and ground state", "method": {"name": "r²SCAN", "program": "ABINIT 10.8.3", "in_general": "The crystal is relaxed with density functional theory in ABINIT, a plane-wave PAW code, using r²SCAN, a meta-GGA functional, with spin. DFT starts from a learned potential's guess (PET-MAD or PET-OMat) where that lies near the starting structure, and from the starting structure too where the guess goes far. A few collinear magnetic orders are tried wherever a moment survives, and the relaxation keeps the starting symmetry unless such an order lowers it. All this is at 0 K, for perfectly ordered crystals, without zero-point energy, spin–orbit coupling, a Hubbard U or long-range dispersion forces. ABINIT's PAW files are the JTH set, which was made with PBE.", "caveats": ["In our tests r²SCAN made most magnetic metals' net moments too large, a few by over half. A weak moment can be several times too large, and even a large one may not be real.", "r²SCAN puts the magnetic metals Cr, Fe and Co too low in energy beside many of their compounds, so one that has been made can seem unstable, most of all where that element is among its competing phases. In our tests, the formation energies of CoSb, Co₂P, Zr₂Co, HfCo₂, FeGe, FeSi and Cr₃Si lay about 0.1 to 0.2 eV per atom above measured ones, but those of Pt's alloys with Cr or Fe (CrPt₃, FePt, FePt₃ and Fe₃Pt) lay about as far below."]}, "notes": ["r²SCAN puts the magnetic metals Cr, Fe and Co too low in energy beside many of their compounds, so one that has been made can seem unstable, most of all where that element is among its competing phases. In our tests, the formation energies of CoSb, Co₂P, Zr₂Co, HfCo₂, FeGe, FeSi and Cr₃Si lay about 0.1 to 0.2 eV per atom above measured ones, but those of Pt's alloys with Cr or Fe (CrPt₃, FePt, FePt₃ and Fe₃Pt) lay about as far below.", "In our tests r²SCAN made most magnetic metals' net moments too large, a few by over half. A weak moment can be several times too large, and even a large one may not be real."], "structure": {"cell": {"a": 2.74, "c": 3.722}, "sites": [["Fe", "1a", 0, 0, 0], ["Pt", "1d", 0.5, 0.5, 0.5]], "relaxed_in": "r²SCAN", "starting_structure": "a measured one from the Crystallography Open Database", "before_relaxation": {"space_group": "P4/mmm", "cell": {"a": 2.722, "c": 3.7}, "sites": [["Fe", "1a", 0, 0, 0], ["Pt", "1d", 0.5, 0.5, 0.5]]}}, "values": {"volume_Å3_per_atom": 13.97, "density_g_per_cm3": 14.91, "formation_energy_eV_per_atom": -0.338, "band_gap_eV": 0.0, "magnetic_order": "ferromagnetic", "net_spin_moment_μB_per_formula_unit": 3.6, "largest_atomic_spin_moment_μB": 3.31}, "measured": ["Measured at an unlisted temperature: a = 2.722 Å and c = 3.700 Å (Yuasa et al., Journal of the Physical Society of Japan 63, 3129, 1994; COD 1540807). The relaxed volume is 1.9% larger."], "notes_on_the_results": {"notes": ["Relaxed FePt: space group P4/mmm, 2 atoms in the primitive cell, 13.97 Å³ per atom, 14.91 g/cm³", "Neighbours: Fe has 8 Pt at 2.69 Å and 4 Fe at 2.74 Å [cuboctahedron]. Pt has 8 Fe at 2.69 Å and 4 Pt at 2.74 Å [cuboctahedron].", "Formation energy: −0.338 eV per atom, from ferromagnetic bcc Fe (space group Im-3m) and fcc Pt (space group Fm-3m).", "Magnetism: ferromagnetic, with a net moment of 3.60 μB per formula unit (μ₀M = 1.501 T). The moments within atomic spheres, whose radii are about 0.4 of each atom's shortest bond and so grow with it, are Fe 3.31, Pt 0.41 μB.", "This is the lowest state found from ten collinear starts (one more did not converge). On the structure relaxed from parallel spins, rougher runs with fewer k-points give the states these energies in meV per Fe, by the share of Fe–Fe pairs that are opposed: parallel, 0; none at 2.74 Å and half at 3.71 Å, +20; none at 2.74 Å and all at 3.71 Å, +24; half at 2.74 Å and none at 3.71 Å, +169. With each relaxed and with the full k-points, the best other state of short period lies 25 meV per Fe higher. An order that turns over less often, as with two layers up and two down, or unevenly, as with one spin in four, lies closer to parallel spins, at +20 meV per Fe in the rougher runs, but isn't counted as the best other state. The list leaves out further states, from +179 up.", "Band gap (r²SCAN): none, so it is a metal. The density of states at the Fermi level, averaged over about 0.1 eV, is 0.63 per eV per atom. Its spin polarisation is 57%, in favour of the minority spin."]}, "run_times": {"this_calculation": ["ABINIT, r²SCAN single point, 17 runs (light settings): from 52 s (2 atoms, 1,372 k-points) to 3.2 h (8 atoms, 384 k-points, spin-polarised) on 16 vCPUs, summing to 5.7 h.", "The learned potential PET-OMat, finite-difference Hessian to precondition DFT's relaxation, 5 runs: from 8 s (4 atoms) to 10 s (2 atoms) on 4 vCPUs (AMD EPYC), summing to 46 s.", "ABINIT, r²SCAN relaxation, 5 runs (spin-polarised): from 5.7 min (2 atoms, 1,694 k-points, 3 steps) to 14 min (4 atoms, 1,936 k-points, 2 steps) on 16 vCPUs, summing to 48 min.", "ABINIT, r²SCAN single point, with its SCF unconverged, 2 runs (4 atoms, 686 k-points, spin-polarised, light settings): 44 to 46 min each on 16 vCPUs (Intel Xeon).", "ABINIT, check of an input that wasn't run, unfinished: 1 s on 16 vCPUs (Intel Xeon).", "ABINIT, r²SCAN single point with band energies (2 atoms, 3,872 k-points, bands at 343 k-points, spin-polarised): 7.0 min on 16 vCPUs (AMD EPYC).", "Together these used 130 vCPU-hours."]}}